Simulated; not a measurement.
{"formula": "Ba2PdRuO6", "space_group": "I4/m", "property": "relaxed structure and formation energy", "method": {"name": "r²SCAN", "program": "dft", "known_error": "On oxides and halides in our tests, it missed measured formation enthalpies by 0.07 eV per atom and volumes by 1% on average. Its competing phases and elements may have used any of our builds. Put on one zero, their energies agreed within 0.13 meV per atom in nine of ten, but about one magnetic run in fifty ended in another state."}, "notes": ["A learned potential took the relaxation's first steps, and DFT finished it. No distortion of lower symmetry was looked for, except any that an order of spins or orbitals brings, so the crystal may be unstable against one.", "The hull is built from a list of measured and predicted phases of these elements, in the same method. Most of those were relaxed by a learned potential and then loosely by DFT, which in a few left the potential's cell as it was.", "In our tests the cohesive energies of 22 transition metals missed by 0.4 eV per atom on average, and a compound carries its elements' errors in proportion.", "The states at the Fermi level are averaged over about 0.1 eV.", "A label such as O1 counts that element's sites, in the structure's order.", "The formation energy is relative to bcc Ba, fcc Pd (ferromagnetic in r²SCAN, unlike the real metal; the moments lower that metal by about 10 meV per Pd atom), hcp Ru and O₂ molecules.", "Our list of phases has no other structure of this formula, so none was compared.", "Without a U, r²SCAN can turn an insulating oxide or halide with moments into a metal.", "The calculation leaves out spin–orbit coupling, which is strong on Ru, and can change or remove the moments, and with them the order and any gap.", "r²SCAN can give a metal moments that are too large, or that the real one lacks, and can choose the wrong order."], "structure": {"cell": {"a": 5.444, "c": 9.431}, "sites": [["Ba", "4d", 0, 0.5, 0.25], ["Pd", "2a", 0, 0, 0], ["Ru", "2b", 0, 0, 0.5], ["O", "4e", 0, 0, 0.2963], ["O", "8h", 0.1997, 0.3091, 0]], "relaxed_in": "r²SCAN", "before_relaxation": {"source": "a calculated one from the Alexandria database", "space_group": "I4/m", "cell": {"a": 5.513, "c": 9.595}, "sites": [["Ba", "4d", 0, 0.5, 0.25], ["Pd", "2a", 0, 0, 0], ["Ru", "2b", 0, 0, 0.5], ["O", "4e", 0, 0, 0.2963], ["O", "8h", 0.1963, 0.3139, 0]]}}, "values": {"formation_energy_eV_per_atom": -1.804, "energy_above_hull_meV_per_atom": 66, "cohesive_energy_eV_per_atom": 4.96, "band_gap_eV": 0.0, "states_at_fermi_level_per_eV_per_atom": 0.32, "unenhanced_sommerfeld_coefficient_mJ_per_K2_per_mol_of_atoms": 0.76, "density_g_per_cm3": 6.87, "volume_Å3_per_atom": 13.98, "magnetic_order": "antiferromagnetic", "kind_of_order_is_decided_in_this_method": true, "net_moment_μB_per_formula_unit": 0.0, "dimensions_of_bonding": 3, "is_polar": false, "nearest_neighbours_Å": {"Ru–O": 1.92, "Pd–O": 2.0, "Ba–O": 2.76}, "neighbours": {"Ba": "8 O (4 at 2.76 and 4 at 2.80 Å) [4 more O at 3.33 Å]", "Pd": "6 O (4 at 2.00 and 2 at 2.79 Å) [PdO₄ square]", "Ru": "6 O (2 at 1.92 and 4 at 1.94 Å) [RuO₆ octahedron]", "O1": "1 Ru at 1.92 Å, 4 Ba at 2.76 Å and 1 Pd at 2.79 Å", "O2": "1 Ru at 1.94 Å, 1 Pd at 2.00 Å (Ru–O–Pd 155°) and 2 Ba at 2.80 Å"}, "shortest_distances_of_other_pairs_Å": {"Ba–Pd": 3.6, "Ba–Ru": 3.6, "Ba–Ba": 3.85, "Pd–Ru": 3.85}, "lowest_mixture_of_other_formulas": [{"formula": "Ba4Ru3O12", "space_group": "R-3m", "share_of_atoms": 0.633, "formation_energy_eV_per_atom": -2.063, "structure_is_from": "our own calculations"}, {"formula": "Ba4Pd3O9", "space_group": "P1", "share_of_atoms": 0.267, "formation_energy_eV_per_atom": -1.891, "structure_is_by_analogy": true}, {"formula": "PdO", "space_group": "P4_2/mmc", "share_of_atoms": 0.1, "formation_energy_eV_per_atom": -0.586, "structure_is_from": "the Materials Project"}], "energy_above_that_mixture_meV_per_atom": 66}, "notes_on_the_results": {"notes": ["Through its 8 O, Ba shares edges with 6 Ba, 4 Pd and 4 Ru, and corners with 4 Ba. Through its 6 O, Pd shares edges with 8 Ba, and corners with 6 Ru. Through its 6 O, Ru shares edges with 8 Ba, and corners with 6 Pd."]}, "run_times": {"relaxation_and_ground_state": ["The learned potential PET-MAD, first guess at the structure, which DFT may not use (10 atoms): 10 s on 4 vCPUs (Intel Xeon).", "r²SCAN single point, 10 runs (10 atoms): from 13 s (75 k-points, spin-polarised) to 36 s (128 k-points, spin-polarised, light settings) on 4 vCPUs (Intel Xeon), summing to 3.9 min.", "r²SCAN single point, 7 runs (spin-polarised): from 5 s (20 atoms, 100 k-points, light settings) to 29 s (20 atoms, 432 k-points) on 16 vCPUs, summing to 1.8 min.", "r²SCAN relaxation, 2 runs (spin-polarised, 5 steps): 25 s (10 atoms, 256 k-points) and 31 s (20 atoms, 432 k-points) on 16 vCPUs.", "r²SCAN single point with band energies (20 atoms, 432 k-points, bands at 258 k-points, spin-polarised): 78 s on 16 vCPUs (Intel Xeon).", "Together these used 81 vCPU-minutes."]}}